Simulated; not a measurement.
{"series": "Permittivity and gap: perovskite SrMO₃ with 1 Al for M and 1 interstitial H in 8 formula units, in the lowest arrangement found, stress-free", "what_changes": "M", "about": "These values are gathered from the members' own records, and the series may have further members that aren't given here. A pair of members is compared in the methods that have both. The methods disagree on it if two put it in opposite orders, each by more than any stated margin, and it's otherwise too close to tell if one is within that margin. Signs are counted likewise. A percentage is null where the mean size is within the margin. Agreement between methods doesn't show that they're right.", "quantities": [{"quantity": "1000 over the mean static permittivity", "methods_and_checks": [{"for": ["Hf", "Zr"], "about": "DFT in VASP at 0 K, in small ordered cells, from structures that the learned potential PET-MAD proposed. Each functional has its own relaxations. A ferroelectric cell's permittivity is that of one frozen domain. So a dopant or strain that makes it more polar can lower it here, and yet raise it at room temperature, by bringing the Curie point nearer. No such permittivity has a check against measurements. Of the checks against measurements that bear on such cells, r²SCAN+rVV10 passed 2 and missed 1, as the members' records say. It missed the check of changes with doping and alloying. A doped cell is one arrangement in one shape of cell, either of which can decide the sign of a change."}, {"for": ["Ti"], "about": "DFT in VASP at 0 K, in small ordered cells, from structures that the learned potential PET-MAD proposed. Each functional has its own relaxations. A ferroelectric cell's permittivity is that of one frozen domain. So a dopant or strain that makes it more polar can lower it here, and yet raise it at room temperature, by bringing the Curie point nearer. No such permittivity has a check against measurements. Of the checks against measurements that bear on such cells, r²SCAN+rVV10 passed 2 and missed 3, as the members' records say. It missed the check of changes with doping and alloying. A doped cell is one arrangement in one shape of cell, either of which can decide the sign of a change. Undoped SrTiO₃ is slightly ferroelectric here in r²SCAN+rVV10 and PBEsol, but not in the LDA, so a change that undoes this can raise its permittivity. The real crystal isn't polar even when cold, because of its ions' quantum motion, which is left out here."}], "members": [{"member": "Hf", "note": "By formal charges, its ions' shifts give a polarisation in µC/cm² of 2.2 in r²SCAN+rVV10, 2.6 in PBEsol and 2.8 in the LDA. Its own record lists a doubt.", "r²SCAN+rVV10": 35.8, "PBEsol": 31.0, "LDA": 31.8}, {"member": "Ti", "note": "By formal charges, its ions' shifts give a polarisation in µC/cm² of 9.5 in r²SCAN+rVV10, 11.5 in PBEsol and 7.7 in the LDA. Its own record lists a doubt.", "r²SCAN+rVV10": 3.9, "PBEsol": 2.9, "LDA": 6.7}, {"member": "Zr", "note": "By formal charges, its ions' shifts give a polarisation in µC/cm² of 1.1 in r²SCAN+rVV10, 1.2 in PBEsol and 1.4 in the LDA. Its own record lists a doubt.", "r²SCAN+rVV10": 28.0, "PBEsol": 24.0, "LDA": 26.0}], "agreement": {"margin": 0.5, "all methods": {"on_each_member's_sign": {"agree": 3, "disagree": 0}, "on_each_pair's_order": {"agree": 3, "disagree": 0}}, "PBEsol against r²SCAN+rVV10": {"on_each_member's_sign": {"agree": 3, "disagree": 0}, "on_each_pair's_order": {"agree": 3, "disagree": 0}, "mean_difference": -3.27, "mean_absolute_difference_as_percent_of_the_mean_size": 14.5, "mean_absolute_difference_in_changes_between_members_as_percent_of_their_mean_size": 11.9}, "LDA against r²SCAN+rVV10": {"on_each_member's_sign": {"agree": 3, "disagree": 0}, "on_each_pair's_order": {"agree": 3, "disagree": 0}, "mean_difference": -1.07, "mean_absolute_difference_as_percent_of_the_mean_size": 13.0, "mean_absolute_difference_in_changes_between_members_as_percent_of_their_mean_size": 21.3}}}, {"quantity": "the permittivity between fields of ±1 MV/cm along the most polarisable axis", "methods_and_checks": [{"for": ["Hf", "Zr"], "about": "DFT in VASP at 0 K, in small ordered cells, from structures that the learned potential PET-MAD proposed. Each functional has its own relaxations. For such cells it has no check against measurements. A doped cell is one arrangement in one shape of cell, either of which can decide the sign of a change."}, {"for": ["Ti"], "about": "DFT in VASP at 0 K, in small ordered cells, from structures that the learned potential PET-MAD proposed. Each functional has its own relaxations. Of the checks against measurements that bear on such cells, r²SCAN+rVV10 passed none and missed 1, as the members' records say. A doped cell is one arrangement in one shape of cell, either of which can decide the sign of a change."}], "members": [{"member": "Hf", "note": "Its own record lists a doubt.", "r²SCAN+rVV10": 29.2, "PBEsol": 33.9, "LDA": 33.2}, {"member": "Ti", "note": "Its own record lists a doubt.", "r²SCAN+rVV10": 154.0, "PBEsol": 171.0, "LDA": 131.0}, {"member": "Zr", "note": "Its own record lists a doubt.", "r²SCAN+rVV10": 37.3, "PBEsol": 43.3, "LDA": 39.8}], "agreement": {"margin": 3.9, "all methods": {"on_each_member's_sign": {"agree": 3, "disagree": 0}, "on_each_pair's_order": {"agree": 3, "disagree": 0}}, "PBEsol against r²SCAN+rVV10": {"on_each_member's_sign": {"agree": 3, "disagree": 0}, "on_each_pair's_order": {"agree": 3, "disagree": 0}, "mean_difference": 9.23, "mean_absolute_difference_as_percent_of_the_mean_size": 12.6, "mean_absolute_difference_in_changes_between_members_as_percent_of_their_mean_size": 9.9}, "LDA against r²SCAN+rVV10": {"on_each_member's_sign": {"agree": 3, "disagree": 0}, "on_each_pair's_order": {"agree": 3, "disagree": 0}, "mean_difference": -5.5, "mean_absolute_difference_as_percent_of_the_mean_size": 13.4, "mean_absolute_difference_in_changes_between_members_as_percent_of_their_mean_size": 21.6}}}, {"quantity": "the gap, in eV", "methods_and_checks": ["DFT in VASP at 0 K, in small ordered cells, from structures that the learned potential PET-MAD proposed. Each functional has its own relaxations, but for the hybrids and any G₀W₀, which are on the r²SCAN+rVV10 structures. Of the checks against measurements that bear on such cells, HSE06 passed 1 and missed none, as the members' records say. A doped cell is one arrangement in one shape of cell, either of which can decide the sign of a change."], "members": [{"member": "Hf", "note": "Its own record lists a doubt.", "r²SCAN+rVV10": 4.65, "PBEsol": 4.11, "LDA": 4.11, "HSE06": 5.73, "dielectric-dependent hybrid": 6.3}, {"member": "Ti", "note": "Its own record lists a doubt.", "r²SCAN+rVV10": 2.19, "PBEsol": 1.85, "LDA": 1.84, "HSE06": 3.31, "dielectric-dependent hybrid": 3.36}, {"member": "Zr", "note": "Its own record lists a doubt.", "r²SCAN+rVV10": 4.17, "PBEsol": 3.66, "LDA": 3.69, "HSE06": 5.23, "dielectric-dependent hybrid": 5.71}], "agreement": {"margin": 0.02, "all methods": {"on_each_member's_sign": {"agree": 3, "disagree": 0}, "on_each_pair's_order": {"agree": 3, "disagree": 0}}, "PBEsol against r²SCAN+rVV10": {"on_each_member's_sign": {"agree": 3, "disagree": 0}, "on_each_pair's_order": {"agree": 3, "disagree": 0}, "mean_difference": -0.463, "mean_absolute_difference_as_percent_of_the_mean_size": 12.6, "mean_absolute_difference_in_changes_between_members_as_percent_of_their_mean_size": 8.1}, "LDA against r²SCAN+rVV10": {"on_each_member's_sign": {"agree": 3, "disagree": 0}, "on_each_pair's_order": {"agree": 3, "disagree": 0}, "mean_difference": -0.457, "mean_absolute_difference_as_percent_of_the_mean_size": 12.4, "mean_absolute_difference_in_changes_between_members_as_percent_of_their_mean_size": 7.7}, "HSE06 against r²SCAN+rVV10": {"on_each_member's_sign": {"agree": 3, "disagree": 0}, "on_each_pair's_order": {"agree": 3, "disagree": 0}, "mean_difference": 1.09, "mean_absolute_difference_as_percent_of_the_mean_size": 29.6, "mean_absolute_difference_in_changes_between_members_as_percent_of_their_mean_size": 2.4}, "dielectric-dependent hybrid against r²SCAN+rVV10": {"on_each_member's_sign": {"agree": 3, "disagree": 0}, "on_each_pair's_order": {"agree": 3, "disagree": 0}, "mean_difference": 1.45, "mean_absolute_difference_as_percent_of_the_mean_size": 39.6, "mean_absolute_difference_in_changes_between_members_as_percent_of_their_mean_size": 19.5}}}]}